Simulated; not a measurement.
{"step": "cyclo[C(O)CCHCHCHCHCHCH]* → cyclo[C(O)CCCHCHCHCHCH]* + H*", "face": "Cu(111)", "about": "Part of a network of reactions for the thermal atomic layer deposition of Cu on itself. The slab was cut from the crystal at rev-vdW-DF2's lattice (a = 3.608 Å), and is 6.2 Å thick, with its lowest 50% of atoms held. In rev-vdW-DF2's tests of this slab with Cl, CO and an adatom, a finer k-mesh than the energies' moved an energy of adsorption by up to 0.02 eV (1.4%), a wider cell (where the site was the same) by 0.03 eV (2.2%), and more held layers by 0.04 eV (3.0%), where the percentages are of those energies' mean size.", "method": "Plane-wave PAW DFT in our DFT code. rev-vdW-DF2 made the structures and vibrations, from starts that learned potentials proposed, and r²SCAN+rVV10, optB88-vdW and RPBE are single points on those structures. optB88-vdW is close kin to rev-vdW-DF2, so their agreement shows little, and RPBE has no dispersion, so it binds large fragments too weakly. A star marks what is adsorbed. Each fragment is alone in its cell on a clean face, where a film that grows is crowded and rough. Energies are electronic, with no zero-point energy unless they say so. The slab is Cu64, with its lowest 32 atoms held, in a cell of 0.90 nm² by 22.5 Å, with a dipole correction. Its k-mesh is 2×2 shifted for structures and 4×4 shifted for energies, which are extrapolated from a Gaussian smearing of 0.2 eV. Each energy had a search for lower electronic states. rev-vdW-DF2's also tested for a magnet, and the other methods have spin only where it found one. Wavenumbers are with the slab held still, so by the reduced mass the stretch of a bond to one of its atoms is too low, by up to about half where that atom is much the lighter. Reactants and products are each at their lowest found, and apart, from runs that aren't among those timed here. Atoms count as bonded within 1.22 times the sum of their covalent radii plus 0.1 Å, and hollows of different stacking aren't told apart.", "search": "The learned potential PET-MAD began 18 scans and 40 guesses with the bonds half made, and refined the lowest, which it also tried at 24 other places. Another learned potential climbed from 32 copies of the lowest tops. DFT tried 4 of the lowest paths, and a lower one may exist. Moves between sites and conformers are taken to be faster than the step. One calculator jumped between all these structures, which is the likely cause of any warning on its trajectory's energy.", "known_errors": ["Against 15 barriers of small molecules on Ru, Rh, Ir and NiAl, derived from measurements (three are those of functionals that match molecular beams, one of them RPBE), the mean absolute error was 0.41 eV (46% of the mean size) in rev-vdW-DF2, 0.50 (55%) in r²SCAN+rVV10, 0.35 (39%) in optB88-vdW and 0.16 (18%) in RPBE. On average rev-vdW-DF2 put the 7 from the gas 0.56 eV (77%) too low, the 5 splittings on the surface 0.29 eV (31%) too low and the 3 recombinations 0.28 eV (22%) too high. In rev-vdW-DF2, 29 differences between them of over 0.2 eV (0.87 on average) were 58% off, and 86% had the right sign. So rev-vdW-DF2 missed our pass mark (0.2 eV and 25%, with differences under 50% off and 85% right in sign). RPBE met it. Trends between faces are barely tested. No measured case had a halogen, a precursor or a large ligand, or was on Mo or a silicide.", "A random 162 steps were searched again on PET-MAD alone, about three times as hard and from another seed. In rev-vdW-DF2 its top was over 0.1 eV lower (about 14% of a typical barrier) in 24, and that much higher in 11. Only 10 of the lower ones were converged saddles that lead to the products, and those were at most 0.5 eV lower.", "As a test of the program alone, VASP made r²SCAN+rVV10 single points on the same structures for 1099 steps of smaller fragments without spin. Its barriers differed from our DFT code's by a mean 0.004 eV (0.6% of their mean size), and by at most 0.03."], "outcome": "The top is a saddle that was converged on DFT's forces, with a negative curvature along its mode. DFT relaxations from its two sides gave the structures before and after it. Those could stop at 0.05 eV/Å, so either may be a shelf and no true minimum.", "top_above_the_reactants_eV": {"rev-vdW-DF2": 1.39, "r²SCAN+rVV10": 1.46, "optB88-vdW": 1.5, "RPBE": 1.3, "range": "0.20 eV, 14% of their mean size (0.11 eV without RPBE)"}, "reaction_energy_eV": {"rev-vdW-DF2": 0.66, "r²SCAN+rVV10": 0.61, "optB88-vdW": 0.78, "RPBE": 0.6, "range": "0.18 eV, 27% of their mean size (0.17 eV without RPBE)", "signs": "agree"}, "rates": {"about": "By transition-state theory, at kT/h over the highest in free energy of the top and the two sides, with no tunnelling, diffusion or count of equivalent paths. Where two fragments meet, a constant is per site, and is to be multiplied by both coverages. The adsorbate's atoms vibrate harmonically on a rigid slab, with imaginary modes and those under 50 cm⁻¹ raised to that, which understates the entropy of what is loosely bound.", "°C": [200, 300, 400], "forward": {"rev-vdW-DF2_zero_point_change_to_the_top_eV": -0.21, "rev-vdW-DF2_prefactor_over_the_top_at_300_°C_per_s": "4.2e+13", "log10_rate_constant_per_s": {"rev-vdW-DF2": [0.9, 3.2, 4.9], "r²SCAN+rVV10": [0.3, 2.7, 4.4], "optB88-vdW": [-0.2, 2.3, 4.1], "RPBE": [1.9, 4.0, 5.5], "range": [2.1, 1.7, 1.4], "range_without_RPBE": [1.1, 0.9, 0.8]}}, "backward": {"rev-vdW-DF2_zero_point_change_to_the_top_eV": -0.04, "rev-vdW-DF2_prefactor_over_the_top_at_300_°C_per_s": "1.6e+13", "log10_rate_constant_per_s": {"rev-vdW-DF2": [5.7, 7.1, 8.0], "r²SCAN+rVV10": [4.5, 6.0, 7.1], "optB88-vdW": [5.9, 7.2, 8.1], "RPBE": [6.0, 7.3, 8.2], "range": [1.5, 1.3, 1.1], "range_without_RPBE": [1.4, 1.2, 1.0]}}}, "in_rev-vdW-DF2": {"apart": {"cyclo[C(O)CCHCHCHCHCHCH]*": "O to 2 Cu; C to 1 Cu (×5); C to 2 Cu", "H*": "H to 3 Cu", "cyclo[C(O)CCCHCHCHCHCH]*": "C to 3 Cu (×2); C to 1 Cu (×3)"}, "along_the_path": {"before": {"eV_against_the_top_on_the_structures_mesh": -0.92, "parting_C4–H5_Å": 1.1, "bonded": "C to 2 Cu; C to 1 Cu (×3)"}, "top": {"eV_against_the_top_on_the_structures_mesh": 0.0, "parting_C4–H5_Å": 1.66, "bonded": "C to 3 Cu (×2); H to 2 Cu; C to 1 Cu (×2)"}, "after": {"eV_against_the_top_on_the_structures_mesh": -0.32, "parting_C4–H5_Å": 2.39, "bonded": "C to 3 Cu (×2); H to 3 Cu; C to 1 Cu (×2)"}}, "at_the_top": {"bonds_to_the_slab_Å": {"C3–Cu(s)": [2.06, 2.08, 2.23], "C4–Cu(s)": [2.13, 2.26, 2.36], "H5–Cu(s)": [1.7, 1.82], "C10–Cu(s)": [2.24], "C14–Cu(s)": [2.16]}, "own_bonds_Å": {"O1–C2": 1.23, "C2–C3": 1.51, "C3–C4": 1.36, "C4–C6": 1.44, "C6–C8": 1.38, "C8–C10": 1.45, "C10–C12": 1.43, "C2–C14": 1.48, "C12–C14": 1.43}, "bader_charge_e": -0.99, "bader_charges_e": {"O1": -1.08, "C2": 0.97, "C3": -0.34, "C4": -0.27, "C6": -0.02, "C8": -0.03, "C10": -0.11, "C12": -0.07, "C14": -0.14}, "work_function_eV": {"clean": 5.02, "with_it": 4.9}, "d_band_centre_of_the_bonded_atoms_when_clean_eV": -2.44, "largest_move_of_a_slab_atom_Å": 0.19, "wavenumbers_cm-1": "1021i 52 71 85 93 131 198 219 240 284 332 341 393 515 532 579 635 674 710 726 776 789 818 853 889 898 938 946 1056 1112 1134 1213 1266 1333 1367 1387 1422 1470 1478 1611 3000 3024 3031 3041 3064", "structure_Å": "O1 0.00 0.00 3.26; C2 -0.70 0.59 2.44; C3 -0.12 1.58 1.47; C4 -0.17 2.93 1.61; H5 1.20 3.74 1.13; C6 -0.94 3.82 2.45; H7 -0.44 4.71 2.85; C8 -2.30 3.71 2.64; H9 -2.76 4.56 3.16; C10 -3.27 2.68 2.30; H11 -4.28 3.01 2.54; C12 -3.20 1.25 2.26; H13 -4.18 0.79 2.41; C14 -2.15 0.29 2.27; H15 -2.43 -0.67 2.73; Cu(s) 1.55 2.25 0.15; Cu(s) 0.21 0.13 0.02; Cu(s) -1.16 2.30 -0.16; Cu(s) 0.16 4.50 0.02; Cu(s) -3.69 2.35 0.12; Cu(s) -2.40 0.04 0.14"}}, "run_times": ["a search for a fragment's poses with the learned potential PET-MAD (79 atoms): 1,666 s on 16 vCPUs (Intel Xeon).", "a search for a step's saddles with the learned potential PET-MAD (79 atoms): 592 s on 16 vCPUs (AMD EPYC).", "rev-vdW-DF2 search for a saddle and its ends in our DFT code, with the learned potential PET-MAD choosing the steps, 2 runs (79 atoms): 403 to 1,203 s each on 16 vCPUs (AMD EPYC).", "rev-vdW-DF2 relaxation of a slab in our DFT code (64 atoms): 33 s on 16 vCPUs (AMD EPYC).", "rev-vdW-DF2 single point on a slab in our DFT code, with a search for lower electronic states, 3 runs (64 to 79 atoms): 61 to 473 s each on 16 vCPUs (AMD EPYC, Intel Xeon).", "r²SCAN+rVV10 single point on a slab in our DFT code, with a search for lower electronic states, 2 runs (64 to 79 atoms): 156 to 385 s each on 16 vCPUs (AMD EPYC, Intel Xeon).", "optB88-vdW single point on a slab in our DFT code, with a search for lower electronic states, 2 runs (64 to 79 atoms): 51 to 143 s each on 16 vCPUs (AMD EPYC, Intel Xeon).", "RPBE single point on a slab in our DFT code, with a search for lower electronic states, 2 runs (64 to 79 atoms): 42 to 119 s each on 16 vCPUs (AMD EPYC, Intel Xeon).", "searches for saddles and their ends with a learned potential, and not DFT (79 atoms): 10 s on one shared H100.", "rev-vdW-DF2 force constants of an adsorbate by finite differences in our DFT code, 3 runs (79 atoms): 539 to 604 s each on 16 vCPUs (Intel Xeon)."]}